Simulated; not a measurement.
{"formula": "Ag2HgSnTe3S", "space_group": "Cm", "property": "point defect", "of": {"defect": "Te vacancy", "site": ["Te", "2a", 0.6351, 0, 0.1879]}, "method": {"name": "DD-RSH-CAM supercell at one k-point, with the atoms held where r²SCAN+rVV10 left them after a search in PBEsol, and corrected for its size", "program": "VASP 6.6.1, with our DFT code for the band gap and the permittivities, and pydefect 0.10.1 for the correction", "known_error": "Seven anion vacancies' levels were 0.2 eV from measured ones on average."}, "notes": ["Those differ slightly, which adds to the error of any difference between the runs, and can by itself fail a check.", "The remaining notes are on the crystal's structure and ground state.", "The ground state's two gaps alone don't show whether spin–orbit coupling has inverted the bands.", "r²SCAN+rVV10 puts Cu's and Ag's filled d levels too high, so such a compound's gap is typically 0.6 to 1.1 eV too narrow, and can close."], "caution": "Some of these results are doubtful; see the notes after them.", "values": {"host_band_gap_eV": 0.64, "stable_charges": [0], "further_charges_may_be_stable": true, "transition_levels": []}, "structure": {"cell": {"a": 8.739, "b": 8.94, "c": 7.628, "beta": 124.69}, "sites": [["Ag", "4b", 0, 0.219, 0], ["Hg", "2a", 0.5279, 0, 0.4713], ["Sn", "2a", 0.0243, 0, 0.4622], ["Te", "2a", 0.6351, 0, 0.1879], ["Te", "4b", 0.1214, 0.2446, 0.7298], ["S", "2a", 0.1451, 0, 0.2423]], "relaxed_in": "r²SCAN+rVV10", "starting_structure": "a calculated one from the Open Quantum Materials Database"}, "ground_state": {"method": "r²SCAN+rVV10", "program": "our DFT code", "energy_above_hull_meV_per_atom": 46, "magnetic_order": "none"}, "notes_on_the_results": {"notes": ["Charges from +2 to 0 were calculated, in a supercell of 48 atoms whose images lie 11.8 Å apart. There, at one mean-value k-point, away from Γ, VASP relaxed seven defect structures with PBEsol, and then, with r²SCAN+rVV10, the best at each charge that the defect held. A relaxation stops, often at its first step in the second functional, once it is predicted to gain under 4 meV more in the first or 8 meV in the second, and that gain is counted. One that runs out of steps may have up to 50 meV left. The size correction (after Kumagai and Oba) uses a static permittivity of 12.9 to 16.4 by axis, from our DFT code's perturbation theory with r²SCAN. That functional gives this crystal a direct gap of only 0.28 eV, so the permittivity is a rough one, from a coarse k-mesh that avoids the points of high symmetry. Of two sites it is on the one that is lowest at a charge of +2, by 0.07 eV in PBEsol. Its other charges were started only there, and on another site its levels may differ.", "VASP then ran DD-RSH-CAM on one of the defect's structures and on the perfect cell, with the atoms held. Those are the states that were stable in r²SCAN or might become so, and the hybrid hasn't tested any other charge. The valence-band top is the perfect cell's highest level, moved by r²SCAN's step from its k-point to the true top, and the gap of 0.6 eV is DD-RSH-CAM's by our DFT code. These values leave out spin–orbit coupling, which narrows the ground state's gap by 0.10 eV. DD-RSH-CAM's share of exact exchange falls from 100% at short range to 8% at long range, which is the inverse of the crystal's electronic permittivity, and is half way between at 0.4 Å.", "The defect is neutral at every Fermi level, with no level found in the gap. No positive state was found to be stable in the gap. No negative state was found to be stable in the gap.", "Counting from the valence-band top, the study from r²SCAN+rVV10's energies, in HSE06's gap of 0.6 eV, has no level in the gap.", "At a charge of 0, its 2 nearest Ag (at first 2.80 Å away) move about 0.65 Å outwards, its nearest Hg (at first 2.80 Å away) moves about 0.85 Å outwards, and its nearest Sn (at first 2.80 Å away) moves about 0.6 Å inwards.", "No run was made at a negative charge, since the search stops where PBEsol shows no level of the defect's own for more electrons, so such a state isn't ruled out."]}, "run_times": {"this_property": ["Our DFT code, r²SCAN DFPT permittivity and Born charges with their ground state (8 atoms, 144 k-points, 900-point k-mesh for the density and further k-points of its own for the field's response): 3.3 min on 16 vCPUs (Intel Xeon).", "Our DFT code, RPA@r²SCAN dielectric matrix at one q-point with its ground state (8 atoms, 2 k-points, 1,022 empty bands, 150 eV screening cutoff): 23 s on 16 vCPUs (AMD EPYC).", "Our DFT code, DD-RSH-CAM single point, 2 runs (8 atoms, 75 k-points): 2.5 to 2.8 min each on 16 vCPUs (AMD EPYC).", "Our DFT code, DD-RSH-CAM's screened stand-in single point with band energies, 2 runs (8 atoms, 75 k-points): 3.5 min (bands at 4 k-points) and 3.9 min (bands at 5 k-points) on 16 vCPUs (AMD EPYC).", "Our DFT code, r²SCAN single point, 2 runs (8 atoms): 10 s (36 k-points) and 34 s (144 k-points) on 4 vCPUs (Intel Xeon).", "Our DFT code, r²SCAN single point with band energies (8 atoms, 100 k-points, bands at 147 k-points): 38 s on 16 vCPUs (Intel Xeon).", "Our DFT code, r²SCAN single point with band energies, 3 runs (8 atoms, 100 k-points): from 17 s (bands at 15 k-points) to 20 s (bands at 20 k-points) on 4 vCPUs, summing to 56 s.", "Our DFT code, HSE06 single point with band energies, 2 runs (8 atoms, 75 k-points): 3.3 min (bands at 5 k-points) and 3.8 min (bands at 4 k-points) on 16 vCPUs (AMD EPYC).", "Our DFT code, HSE06 single point (8 atoms, 75 k-points): 2.4 min on 16 vCPUs (AMD EPYC).", "Our DFT code, r²SCAN single point with band energies (8 atoms, 75 k-points, bands at 4 k-points): 21 s on 4 vCPUs (AMD EPYC).", "Our DFT code, r²SCAN DFPT permittivity and Born charges with their ground state (8 atoms, 32 k-points): 2.2 min on 16 vCPUs (AMD EPYC).", "Our DFT code, r²SCAN DFPT Γ-point phonons with their ground state (8 atoms, 32 k-points): 12 min on 16 vCPUs (AMD EPYC).", "pydefect, finite-size charge corrections, 4 runs: 2 to 3 s each on 4 vCPUs (AMD EPYC), summing to 10 s.", "Its runs, timed or not, include those on the perfect crystal, and the semilocal search for the defect's structures."]}}